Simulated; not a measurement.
{"formula": "Mg3PdCu2In3", "space_group": "P-62m", "property": "Bader charges", "method": {"name": "r²SCAN, with Bader's analysis of the density", "program": "our DFT code", "known_error": "In our tests on over 100 crystals, our DFT code's and VASP's mean charges of an element differed by 0.01 e in the median, and by about 0.3 e at most, in perchlorates, where our DFT code's match a calculation with all the electrons."}, "notes": ["A Bader charge is not an oxidation state: in a salt it's usually smaller, and in an alloy it also counts how the atoms share the space.", "Our own script averages the atoms' charges, and gives any maximum of the density on a bond between two like atoms of a non-metal or metalloid to those atoms.", "Electrons between the atoms, as in an electride, count as an atom's unless the density has a maximum there."], "values": {"mean_charges_e": {"Mg": 1.55, "Pd": -2.01, "Cu": -0.71, "In": -0.41}, "mean_basin_volumes_Å3": {"Mg": 6.2, "Pd": 28.8, "Cu": 19.8, "In": 25.5}}, "structure": {"cell": {"a": 7.681, "c": 3.201}, "sites": [["Mg", "3f", 0.279, 0, 0], ["Pd", "1b", 0, 0, 0.5], ["Cu", "2c", "1/3", "2/3", 0], ["In", "3g", 0.6202, 0, 0.5]], "relaxed_in": "r²SCAN", "starting_structure": "a calculated one from the Alexandria database"}, "ground_state": {"method": "r²SCAN", "program": "our DFT code", "energy_above_hull_meV_per_atom": 65, "magnetic_order": "none"}, "run_times": {"this_property": ["Our DFT code, r²SCAN single point with Bader charges (9 atoms, 784 k-points): 37 s on 4 vCPUs (AMD EPYC)."]}}